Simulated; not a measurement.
{"subject": "Diffusion of one Bi adatom on bare AlN(10-10)", "series": ["Adatoms on bare AlN(10-10), in which the adatom changes", "Bi adatoms on bare faces of compounds and semiconductors, in which the substrate changes"], "substrate": "The cell has Al₄₈N₄₈ and one adatom, in 10.56 × 9.95 Å at 118°, and is 24.4 Å high. The slab was cut from the bulk crystal, with 4 bilayers and a bare, relaxed back. The lowest 2 are held. Its lattice constants are r²SCAN+rVV10's. The clean slab was relaxed in each semilocal method, also from one random shake, which found nothing lower by over 0.02 eV.", "method": {"r²SCAN+rVV10": "Plane-wave PAW in the DFT code, with a cutoff of 510 eV (the middle of a smooth one), 2 × 2 k-points centred on Γ, Gaussian smearing of 0.01 eV extrapolated to zero, and a dipole correction. Spin is collinear, with a free moment. Each site and saddle is converged to 0.03 eV/Å on DFT's own forces, and each saddle's DFT curvature along its path is negative or nearly zero, unless a doubt says otherwise. Forces had an SCF tolerance of 1e-6 eV an atom, which is looser than the default. Each energy had the default, and the program's search for lower electronic states.", "rev-vdW-DF2": "Converged in the same way in the same cell, with a cutoff of 510 eV. Its points began at r²SCAN+rVV10's, and it had no search of its own for other sites or paths.", "PBEsol": "Converged in the same way in the same cell, with a cutoff of 510 eV. r²SCAN+rVV10's points didn't give its barriers, so it had a search of its own, from those paths.", "HSE06+D3(BJ)": "Single points on r²SCAN+rVV10's structures, at 510 eV, with the search for lower electronic states. D3 has its published weights, under which its coefficients can jump along a path, so the barriers are HSE06's without it. Only each route's highest saddle was repeated.", "search": "The learned potential PET-MAD-S v1.6.0 and then PET-OMat-S v1.0.0, corrected to this case's 32 r²SCAN+rVV10 points, proposed the structures. From 14 unlike places it found 2 sites and traced 5 paths between sites. Exchange with the surface's atoms isn't covered. Every energy here is DFT's, but which sites a saddle joins, and the stability of each point in other directions, rest on that corrected potential. Routes that stop at a minimum beneath the surface weren't sought.", "left_out": "The energies have no zero-point or thermal part, and no spin–orbit coupling. The cell is neutral, and the surface has no defects but those named."}, "known_errors": ["Against 87 measured barriers on flat faces, mostly of metals, r²SCAN+rVV10's median error is 26% (0.08 eV), more often too high than too low, which misses our mark of 20%. Between cases that share an adatom or a substrate and differ by over 0.1 eV, it has the right order in 169 of 186 pairs, with a mean error of 47% of the mean difference. The measurements have errors too, and those of different laboratories sometimes differ severalfold. Only 9 of them aren't on metals (Ge(001), Si(001), TiO2(110), graphene), and there the median error is 31% (0.09 eV), or 26% in PBEsol.", "Against 26 measured adsorption energies of metal atoms, nearly all on metals, r²SCAN+rVV10's median error is 26% (0.53 eV; always guessing the measured median gives 15%), and it binds too strongly in 21. That misses our mark of 10%.", "A harder search from other starts, begun on another potential, was made for 19 random cases of this sort (4 slower ones, on the less symmetric faces above all, had not ended, and may do worse). It changed 1 of 18 barriers by over 0.03 eV (+0.12 eV), and 3 more had a value in only one of the searches. Rearranged structures are only met by chance, and it met one over 0.1 eV below the usual search's lowest in 4 of those cases. In one its lowest site was 0.1 eV (3%) lower.", "Thicker or wider slabs of this sort weren't tried with an adatom."], "meanings": "An adsorption energy is from the clean slab and the free atom, and is negative where the atom binds. A barrier for hopping is the highest saddle on the lowest route that was found from the adatom's lowest site to a copy of it, less that site's energy. A structure counts as rearranged, and not as a site, if an atom of the slab has left its place, or if the adatom lies over 2 Å below where it would touch the slab from above (by covalent radii).", "doubts": ["Some of these results are doubtful; see the notes after them."], "energies_eV": {"barrier for hopping, in the easiest direction": {"r²SCAN+rVV10": 0.564, "rev-vdW-DF2": 0.487, "PBEsol": 0.441, "HSE06": 0.621}, "barrier for hopping, in any other direction": {"r²SCAN+rVV10": 1.3, "rev-vdW-DF2": 1.414, "PBEsol": 1.474, "HSE06": 1.395}, "adsorption energy": {"r²SCAN+rVV10": -2.023, "rev-vdW-DF2": -2.189, "PBEsol": -2.199, "HSE06+D3(BJ)": -2.312}}, "agreement_between_methods": ["The barrier for hopping spans 0.180 eV among these 4 methods, or 34% of their mean size.", "The adsorption energy spans 0.289 eV among these 4 methods, or 13% of their mean size.", "They agree on the sign of each energy that more than one of them gives."], "rates_per_second": {"about": "At 25, 100, 250 and 400 °C, for crossing one copy of that saddle from the site that its barrier counts from, by transition-state theory with no tunnelling or recrossing. Every method takes r²SCAN+rVV10's prefactors, which treat the adatom alone, on a held slab, as a quantum harmonic oscillator. The prefactors haven't been checked against measurements, and an error of 0.1 eV in a barrier changes a rate 49-fold at 25 °C and 5.6-fold at 400 °C.", "hopping, in the easiest direction": {"prefactor": "1.6e12, 1.6e12, 1.6e12, 1.6e12 (from vibrations of 1.2, 2.1 and 3.5 THz at the site, and 1.8 and 3.1 THz across the saddle)", "r²SCAN+rVV10": "4.7e2, 3.8e4, 5.9e6, 9.5e7", "rev-vdW-DF2": "9.4e3, 4.2e5, 3.2e7, 3.6e8", "PBEsol": "5.6e4, 1.8e6, 9.0e7, 7.9e8", "HSE06": "5.1e1, 6.5e3, 1.7e6, 3.6e7", "fastest_over_slowest": "1.1e3, 2.7e2, 54, 22"}, "hopping, in any other direction": {"prefactor": "9.5e12, 9.4e12, 9.4e12, 9.3e12 (from vibrations of 1.2, 2.1 and 3.5 THz at the site, and 0.6 and 1.6 THz across the saddle)", "r²SCAN+rVV10": "1.0e-9, 2.6e-5, 2.8e0, 1.7e3", "rev-vdW-DF2": "1.2e-11, 7.5e-7, 2.2e-1, 2.4e2", "PBEsol": "1.1e-12, 1.2e-7, 5.9e-2, 8.6e1", "HSE06": "2.5e-11, 1.4e-6, 3.4e-1, 3.4e2", "fastest_over_slowest": "8.7e2, 2.2e2, 47, 20"}}, "routes_in_r²SCAN+rVV10": {"barrier for hopping, in the easiest direction": "The route runs along [1-210]. On the corrected potential the route has 3 moves, of 1.4, 3.1 and 1.4 Å, and advances by (2.7, 1.5) Å.", "barrier for hopping, in any other direction": "The route runs across [1-210]. On the corrected potential the route has 2 moves, of 1.4 and 3.6 Å, and advances by (2.3, -4.4) Å."}, "sites_and_saddles_in_r²SCAN+rVV10": {"lowest site": {"nearest_neighbours_A": "1 N at 2.30, 1 Al at 2.87, 2 Al at 3.31", "height_over_the_clean_slab's_outermost_atom_A": 2.06, "most_displaced_atom_of_the_slab": "Al, by 0.29 Å", "adatom's_Bader_charge_e": -0.09, "adatom's_Hirshfeld_moment_muB": 0.82, "cell's_moment_muB": 1.0, "highest_filled_and_lowest_empty_level_at_the_sampled_k_points_from_the_vacuum_eV": {"r²SCAN+rVV10": [-4.91, -3.34], "HSE06+D3(BJ)": [-5.1, -3.13]}, "atoms_around_the_adatom_A": "Bi 0.00 0.00 0.00; N 0.51 -0.96 -2.03; Al -0.98 1.84 -1.98; Al -1.18 -1.15 -2.87; Al 1.62 0.34 -2.87; N -2.02 0.53 -2.92; N 0.69 1.97 -2.92; Al 1.36 -2.55 -2.24; N -2.22 -2.41 -2.06; N 3.24 0.50 -2.06"}, "saddle of the hop in the easiest direction": {"energy_over_the_lowest_site_eV": 0.564, "nearest_neighbours_A": "2 N at 2.59, 2 Al at 2.87, 1 Al at 3.15", "height_over_the_clean_slab's_outermost_atom_A": 2.03, "most_displaced_atom_of_the_slab": "Al, by 0.20 Å", "adatom's_Bader_charge_e": -0.08, "adatom's_Hirshfeld_moment_muB": 0.44, "cell's_moment_muB": 1.0, "highest_filled_and_lowest_empty_level_at_the_sampled_k_points_from_the_vacuum_eV": {"r²SCAN+rVV10": [-4.13, -3.05], "HSE06+D3(BJ)": [-4.25, -2.83]}, "adatom's_rough_share_of_the_motion_along_the_path": 0.86, "atoms_around_the_adatom_A": "Bi 0.00 0.00 0.00; N 1.06 1.15 -2.06; N -1.55 -0.24 -2.06; Al 1.93 -0.47 -2.07; Al -0.69 -1.87 -2.07; Al -0.54 1.00 -2.94; N 0.93 -1.75 -2.96; N -1.42 2.66 -2.89"}, "saddle of the hop in another direction": {"energy_over_the_lowest_site_eV": 1.3, "nearest_neighbours_A": "2 Al at 3.12", "height_over_the_clean_slab's_outermost_atom_A": 2.5, "most_displaced_atom_of_the_slab": "Al, by 0.08 Å", "adatom's_Bader_charge_e": -0.05, "adatom's_Hirshfeld_moment_muB": 2.23, "cell's_moment_muB": 3.0, "highest_filled_and_lowest_empty_level_at_the_sampled_k_points_from_the_vacuum_eV": {"r²SCAN+rVV10": [-5.04, -3.91], "HSE06+D3(BJ)": [-5.34, -3.77]}, "adatom's_rough_share_of_the_motion_along_the_path": 0.99, "atoms_around_the_adatom_A": "Bi 0.00 0.00 0.00; Al 1.04 1.30 -2.64; Al -1.67 -0.14 -2.64; N 0.02 -0.05 -3.39; Al 0.91 -1.71 -3.29; N 0.22 2.88 -2.52; N -2.51 1.42 -2.52; N 2.55 -1.50 -2.50; N -0.17 -2.96 -2.50"}, "other site 1": {"energy_over_the_lowest_site_eV": 0.189, "nearest_neighbours_A": "1 N at 2.29, 1 Al at 2.70", "height_over_the_clean_slab's_outermost_atom_A": 2.19, "most_displaced_atom_of_the_slab": "Al, by 0.24 Å", "adatom's_Bader_charge_e": -0.11, "adatom's_Hirshfeld_moment_muB": 0.83, "cell's_moment_muB": 1.0, "highest_filled_and_lowest_empty_level_at_the_sampled_k_points_from_the_vacuum_eV": {"r²SCAN+rVV10": [-4.82, -3.26]}, "atoms_around_the_adatom_A": "Bi 0.00 0.00 0.00; N -0.14 0.26 -2.27; Al 0.74 -1.39 -2.20; Al -1.82 0.06 -3.01; Al 0.97 1.55 -3.01; N -2.87 -1.18 -2.19; N 2.58 1.74 -2.19; N -0.34 -2.64 -3.04; N 2.39 -1.19 -3.04; Al -2.04 -2.73 -2.37; Al 3.40 0.18 -2.37"}}, "in_the_other_searches": {"PBEsol": {"lowest site": {"nearest_neighbours_A": "1 N at 2.29, 1 Al at 2.85, 2 Al at 3.31", "size_of_the_adatom's_moment_muB": 0.79}, "saddle of the easiest hop": {"nearest_neighbours_A": "1 N at 2.55, 1 N at 2.56, 2 Al at 2.85, 1 Al at 3.13", "size_of_the_adatom's_moment_muB": 0.44}}}, "clean_surface": {"band_edges_on_a_Γ_centred_2x2_mesh_from_the_vacuum_eV": {"r²SCAN+rVV10": [-5.83, -2.68], "HSE06+D3(BJ)": [-6.3, -2.43]}, "the_same_at_the_k_points_of_the_adatom's_runs,_which_can_miss_the_edges": {"r²SCAN+rVV10": [-5.83, -2.68], "HSE06+D3(BJ)": [-6.3, -2.43]}}, "free_atom": {"moment_muB": {"r²SCAN+rVV10": 3.0, "rev-vdW-DF2": 3.0, "PBEsol": 3.0, "HSE06+D3(BJ)": 3.0}}, "notes_on_the_results": {"doubts": ["In r²SCAN+rVV10, rev-vdW-DF2 and HSE06+D3(BJ) the spin differs between a site and its saddle. The barrier assumes that it changes freely, and a crossing of the two states elsewhere on the path could lie higher."]}, "run_times": ["r²SCAN+rVV10 relaxation of a clean slab (96 atoms): 56 s on 16 vCPUs (AMD EPYC).", "search for sites and paths on the learned potential PET-MAD-S v1.6.0 (97 atoms): 191 s on 8 vCPUs (AMD EPYC).", "r²SCAN+rVV10 single points that steer the search in the DFT code, 8 runs (97 atoms): 102 to 321 s each on 16 vCPUs (AMD EPYC, AMD EPYC 9755, Intel Xeon).", "search for sites and paths on the learned potential PET-OMat-S v1.0.0, corrected to the DFT points so far, 7 runs (97 atoms): 118 to 326 s each on 8 vCPUs (AMD EPYC, Intel Xeon).", "r²SCAN+rVV10 points that settle a minimum, and its search for lower states, in the DFT code, 2 runs (97 atoms): 154 to 217 s each on 16 vCPUs (AMD EPYC).", "r²SCAN+rVV10 points that settle a saddle, and its search for lower states, in the DFT code, 2 runs (97 atoms): 415 to 977 s each on 16 vCPUs (Intel Xeon).", "r²SCAN+rVV10 single point of a clean slab, with the search for lower states, in the DFT code (96 atoms): 42 s on 16 vCPUs (AMD EPYC).", "r²SCAN+rVV10 states of a free atom in the DFT code (1 atoms): 66 s on 8 vCPUs (AMD EPYC).", "r²SCAN+rVV10 single point of a clean slab, for its band edges, in the DFT code (96 atoms): 10 s on one H200.", "r²SCAN+rVV10 single points for the adatom's vibrations in the DFT code, 3 runs (97 atoms): 295 to 331 s each on 16 vCPUs (AMD EPYC 9755).", "rev-vdW-DF2 relaxation of a clean slab, 2 runs (96 atoms): 24 to 69 s each on 16 vCPUs (AMD EPYC).", "rev-vdW-DF2 single point of a clean slab, with the search for lower states, in the DFT code (96 atoms): 47 s on 16 vCPUs (AMD EPYC).", "rev-vdW-DF2 states of a free atom in the DFT code (1 atoms): 38 s on 8 vCPUs (AMD EPYC).", "rev-vdW-DF2 points that settle a minimum, and its search for lower states, in the DFT code, 2 runs (97 atoms): 102 to 253 s each on 16 vCPUs (AMD EPYC).", "rev-vdW-DF2 points that settle a saddle, and its search for lower states, in the DFT code, 2 runs (97 atoms): 232 to 436 s each on 16 vCPUs (Intel Xeon).", "PBEsol relaxation of a clean slab, 2 runs (96 atoms): 17 to 50 s each on 16 vCPUs (AMD EPYC).", "PBEsol single point of a clean slab, with the search for lower states, in the DFT code (96 atoms): 44 s on 16 vCPUs (AMD EPYC).", "PBEsol states of a free atom in the DFT code (1 atoms): 16 s on 8 vCPUs (AMD EPYC).", "PBEsol points that settle a minimum, and its search for lower states, in the DFT code, 2 runs (97 atoms): 136 to 292 s each on 16 vCPUs (Intel Xeon).", "PBEsol points that settle a saddle, and its search for lower states, in the DFT code, 5 runs (97 atoms): 161 to 421 s each on 16 vCPUs (AMD EPYC, Intel Xeon).", "PBEsol single points that steer the search in the DFT code, 5 runs (97 atoms): 37 to 174 s each on 16 vCPUs (AMD EPYC, AMD EPYC 9755, Intel Xeon, Intel Xeon 6975P-C).", "HSE06+D3(BJ) single point of a clean slab, with the search for lower states, in the DFT code (96 atoms): 28 s on one H100.", "HSE06+D3(BJ) states of a free atom in the DFT code (1 atoms): 33 s on 8 vCPUs (AMD EPYC).", "HSE06+D3(BJ) single point of a clean slab, for its band edges, in the DFT code (96 atoms): 8 s on one H100.", "HSE06+D3(BJ) single points, with the search for lower states, in the DFT code (97 atoms): 78 s on one H100."]}